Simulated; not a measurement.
{"material": "amorphous SiO₂/largely crystalline HfO₂ with an oxide layer of 50% Be and 50% In", "family": "dipole layers between amorphous silica and largely crystalline hafnia", "design": {"dopant": "Be", "codopant": "In", "share": 50}, "added_cations_1e14_per_cm2": {"Be": 3.63, "In": 3.63}, "method": "Learned potentials made this structure. NEP89 quenched the two films, and PET-MAD relaxed them, and then, with every mass set to 25 u, melted the middle of the stack at 5000 K, held it at 3200 K for 4.5 ps, cooled it to 1400 K in 9 ps and then to 100 K, and relaxed it. r²SCAN at 500 eV (PAW, Γ point, dipole correction) then relaxed it for up to 12 steps, towards 0.12 eV/Å. Atoms tagged 0 stayed where the potentials put them, and those tagged 2 moved as one body. The undoped stacks' and crystalline oxides' values were calculated beforehand in the DFT code, with the same PAW files. A threshold shift is the vacuum step of a blank, which is the same stack with a layer of HfO₂, less this stack's.", "check_against_measurements": "This method missed its check: for six elements, differences between mean shifts were 0.32 V off, where 0.25 was allowed and predicting no change gives 0.44. That supports a large change's direction, and not its size. The other quantities are unchecked. No measured shift was compared for Be. No measured shift was compared for In.", "limits": "There is no silicon channel, gate metal or fixed charge, and the layer was put at the interface by hand. The potentials have no explicit long-range electrostatics. PET-MAD's energies favour large dipoles more than r²SCAN's do, so it probably exaggerates differences between layers. The slab's free faces can set its gap. The melt's height is fixed by an assumed volume for each oxide, which the added thickness mostly repeats.", "note": "This is one small glass. Its step scatters from glass to glass by 0.6 to 1.2 V, depending on the layer, so only the mean of many is a prediction. A state's shares are as the DFT code divides it among the atoms, and another division would give other shares.", "zero_of_the_shifts": "The blank only adds HfO₂ to HfO₂, which should shift nothing, yet its vacuum step lies 0.26 ± 0.05 V from that of the stack with no layer, for an unknown cause. So the zero of these shifts is unsure by about that much, and those from the blank were mostly more negative than the measured ones. This layer's mean shift is negative from the blank and positive from the stack with no layer, so the calculation doesn't show which way it moves a threshold.", "threshold_shift_of_all_cells_V": {"mean": -0.078, "standard_error": 0.077, "cells": 125, "mean_from_the_stack_with_no_layer": 0.182}, "r2SCAN": {"vacuum_step_hafnia_less_silica_eV": -2.284, "slab_gap_eV": 3.448, "highest_filled_state_shares": {"O": 0.94, "Si": 0.0, "Hf": 0.01, "In": 0.04, "Be": 0.0}, "lowest_empty_state_shares": {"O": 0.5, "Si": 0.01, "Hf": 0.3, "In": 0.17, "Be": 0.02}, "threshold_shift_V": 0.64, "largest_force_left_eV_per_angstrom": 0.054, "dopants": {"Be": {"effective_coordination_number": 2.92, "oxygen_bond_angstrom": 1.553, "share_of_its_oxygens_on_Si": 0.27, "share_of_its_oxygens_on_Hf": 0.73}, "In": {"effective_coordination_number": 4.88, "oxygen_bond_angstrom": 2.127, "share_of_its_oxygens_on_Si": 0.32, "share_of_its_oxygens_on_Hf": 0.74}}, "Si_O_Si_bridges": 42, "oxygens_on_one_Si": 12, "O_O_bonds": 0}, "structure_from_the_learned_potentials": {"cell_angstrom": [10.5, 10.5, 28.0], "elements": "O O O O O O Si Si Si O O O Si O Si Si Si Si O O O O O Si O O O Si O O Si O O O Si O O O Si O O Si O O O O O Si Si O Si O O O O O Si O O Si O Si O Si Si Si O O Si O O O O Hf Hf O Hf Hf O O Hf O O O Hf O O O O O O O Hf O Hf O O O O O Hf Hf O O O Hf Hf Hf O Hf O Hf O O O Hf O Hf O O O O O Hf O O O O O Hf O O Hf O Hf O O O Hf O O Hf Hf O O O In In O Be O Be Be O O O O In Be O O In", "tags": "110011000000110100011000011101011011011011000001000010111000010101010111122221121222212121222121212221222112111121121212212111122212111111112212111111111111111111", "positions_angstrom": [[2.565, 3.686, 12.361], [3.74, 5.071, 10.336], [2.245, 6.961, 5.815], [9.739, 0.756, 5.028], [0.616, 10.189, 12.43], [6.807, 10.242, 10.188], [4.377, 3.445, 6.596], [8.325, 4.834, 6.377], [2.793, 5.748, 6.743], [3.972, 4.904, 5.964], [1.731, 2.239, 8.666], [9.006, 8.667, 5.356], [3.868, 10.373, 11.78], [2.988, 8.974, 12.228], [6.05, 4.673, 8.604], [6.364, 10.175, 13.732], [5.438, 9.182, 6.432], [8.047, 7.608, 6.153], [8.058, 1.578, 6.799], [1.034, 1.958, 11.043], [3.972, 7.653, 10.382], [2.16, 9.079, 7.566], [0.265, 2.458, 6.605], [9.608, 6.411, 8.388], [4.755, 3.789, 8.156], [7.123, 4.028, 9.666], [4.71, 6.968, 12.906], [10.184, 9.717, 11.156], [3.973, 8.956, 5.757], [8.644, 3.99, 11.802], [6.451, 1.424, 6.677], [7.445, 0.529, 12.832], [2.288, 6.361, 11.982], [10.213, 9.863, 7.235], [8.654, 4.276, 10.18], [9.679, 3.163, 9.537], [1.187, 9.284, 5.158], [5.695, 6.15, 9.102], [1.876, 2.199, 12.39], [9.506, 5.06, 7.489], [9.206, 5.799, 9.852], [2.436, 4.888, 11.284], [5.422, 9.258, 8.076], [1.712, 4.614, 7.215], [3.032, 2.526, 6.482], [6.487, 8.022, 6.026], [5.645, 2.652, 5.965], [4.145, 6.376, 9.435], [9.346, 2.083, 5.939], [3.34, 6.514, 8.056], [2.411, 8.58, 6.03], [6.914, 4.845, 7.223], [6.881, 8.639, 13.886], [8.411, 7.38, 7.762], [0.458, 9.419, 9.741], [9.2, 0.536, 11.08], [0.763, 2.943, 9.828], [0.404, 7.352, 8.159], [8.251, 6.157, 5.44], [1.647, 2.975, 7.237], [6.047, 0.08, 5.873], [3.533, 7.435, 11.934], [5.942, 1.275, 8.21], [8.349, 4.808, 13.175], [10.173, 9.781, 5.614], [5.603, 10.462, 9.191], [8.738, 3.546, 5.455], [4.254, 0.068, 10.207], [0.667, 8.96, 8.179], [6.975, 4.624, 14.044], [9.558, 4.492, 14.273], [3.051, 1.109, 12.408], [9.295, 8.547, 11.816], [2.088, 4.466, 21.439], [9.085, 4.46, 21.446], [0.336, 0.324, 21.148], [0.342, 7.049, 22.541], [7.426, 8.474, 18.798], [5.639, 9.578, 19.299], [7.339, 5.575, 21.161], [9.254, 0.359, 16.584], [7.339, 0.326, 21.155], [5.591, 5.906, 22.972], [0.321, 3.046, 20.957], [3.838, 1.796, 22.54], [0.423, 7.507, 14.162], [2.086, 0.656, 22.958], [5.315, 6.26, 15.759], [5.585, 3.094, 22.925], [0.746, 6.398, 18.519], [2.096, 8.349, 22.904], [3.855, 8.298, 20.952], [0.333, 1.798, 22.54], [8.14, 6.381, 12.823], [3.846, 7.051, 22.54], [4.031, 9.432, 17.238], [9.092, 8.347, 22.918], [2.274, 0.009, 15.199], [2.092, 5.91, 22.964], [2.08, 3.096, 22.907], [5.592, 9.711, 21.436], [0.212, 8.344, 18.821], [9.088, 0.651, 22.965], [3.841, 0.326, 21.146], [5.596, 8.348, 22.915], [7.342, 3.113, 18.836], [5.509, 0.265, 17.088], [5.591, 4.46, 21.448], [3.966, 3.971, 17.214], [3.831, 2.77, 18.815], [2.073, 4.246, 19.225], [5.238, 5.506, 17.536], [5.583, 0.651, 22.963], [7.088, 4.43, 17.323], [2.054, 1.72, 18.888], [7.336, 1.797, 22.548], [8.9, 1.903, 18.364], [9.087, 9.71, 21.438], [2.245, 3.309, 15.383], [9.094, 5.904, 22.969], [3.846, 3.047, 20.959], [5.118, 10.162, 12.731], [3.843, 5.573, 21.156], [9.093, 7.989, 13.78], [0.218, 9.564, 17.242], [5.495, 4.232, 19.35], [6.003, 0.339, 15.171], [9.079, 3.094, 22.923], [7.334, 3.044, 20.962], [2.09, 9.715, 21.432], [5.871, 7.168, 18.525], [0.338, 5.572, 21.155], [4.024, 8.266, 18.843], [8.077, 6.974, 15.377], [0.272, 2.887, 18.636], [9.116, 9.495, 19.398], [2.119, 9.148, 19.21], [7.47, 9.93, 17.304], [6.288, 6.629, 14.112], [3.407, 6.443, 18.239], [0.336, 8.297, 20.955], [7.344, 7.051, 22.547], [0.348, 3.094, 15.332], [7.345, 8.296, 20.957], [8.904, 7.063, 18.477], [1.247, 4.452, 10.266], [9.47, 0.921, 13.303], [2.117, 0.223, 17.205], [9.099, 1.858, 15.217], [3.412, 2.927, 16.19], [10.271, 4.237, 17.014], [2.101, 5.668, 18.558], [7.693, 0.233, 11.255], [9.209, 4.401, 19.324], [9.351, 9.819, 14.801], [5.833, 1.8, 18.47], [3.84, 1.583, 16.945], [8.552, 5.149, 16.069], [9.785, 5.77, 18.673], [0.701, 2.163, 13.514], [0.466, 1.7, 16.911], [1.533, 9.161, 14.026]]}, "structure_after_r2SCAN": {"cell_angstrom": [10.5, 10.5, 28.0], "elements": "O O O O O O Si Si Si O O O Si O Si Si Si Si O O O O O Si O O O Si O O Si O O O Si O O O Si O O Si O O O O O Si Si O Si O O O O O Si O O Si O Si O Si Si Si O O Si O O O O Hf Hf O Hf Hf O O Hf O O O Hf O O O O O O O Hf O Hf O O O O O Hf Hf O O O Hf Hf Hf O Hf O Hf O O O Hf O Hf O O O O O Hf O O O O O Hf O O Hf O Hf O O O Hf O O Hf Hf O O O In In O Be O Be Be O O O O In Be O O In", "tags": "110011000000110100011000011101011011011011000001000010111000010101010111122221121222212121222121212221222112111121121212212111122212111111112212111111111111111111", "positions_angstrom": [[2.675, 3.745, 12.326], [3.807, 5.116, 10.321], [2.245, 6.961, 5.815], [9.739, 0.756, 5.028], [0.713, 10.262, 12.38], [6.887, 10.253, 10.15], [4.377, 3.445, 6.596], [8.325, 4.834, 6.377], [2.793, 5.748, 6.743], [3.972, 4.904, 5.964], [1.731, 2.239, 8.666], [9.006, 8.667, 5.356], [3.976, 10.412, 11.764], [3.11, 9.018, 12.224], [6.05, 4.673, 8.604], [6.513, 10.279, 13.656], [5.438, 9.182, 6.432], [8.047, 7.608, 6.153], [8.058, 1.578, 6.799], [1.098, 2.03, 11.049], [4.021, 7.701, 10.337], [2.16, 9.079, 7.566], [0.265, 2.458, 6.605], [9.608, 6.411, 8.388], [4.755, 3.789, 8.156], [7.135, 4.038, 9.671], [4.847, 7.011, 12.817], [10.275, 9.804, 11.113], [3.973, 8.956, 5.757], [8.706, 4.015, 11.785], [6.451, 1.424, 6.677], [7.567, 0.636, 12.741], [2.377, 6.412, 11.971], [10.213, 9.863, 7.235], [8.673, 4.288, 10.16], [9.718, 3.191, 9.529], [1.187, 9.284, 5.158], [5.732, 6.17, 9.071], [2.008, 2.257, 12.35], [9.506, 5.06, 7.489], [9.213, 5.814, 9.854], [2.503, 4.944, 11.257], [5.422, 9.258, 8.076], [1.712, 4.614, 7.215], [3.032, 2.526, 6.482], [6.487, 8.022, 6.026], [5.645, 2.652, 5.965], [4.19, 6.416, 9.402], [9.346, 2.083, 5.939], [3.34, 6.514, 8.056], [2.411, 8.58, 6.03], [6.914, 4.845, 7.223], [7.033, 8.743, 13.802], [8.411, 7.38, 7.762], [0.543, 9.456, 9.722], [9.306, 0.627, 10.995], [0.802, 2.991, 9.824], [0.404, 7.352, 8.159], [8.251, 6.157, 5.44], [1.647, 2.975, 7.237], [6.047, 0.08, 5.873], [3.628, 7.479, 11.896], [5.942, 1.275, 8.21], [8.524, 4.907, 13.124], [10.173, 9.781, 5.614], [5.658, 10.458, 9.177], [8.738, 3.546, 5.455], [4.331, 0.083, 10.194], [0.667, 8.96, 8.179], [7.188, 4.745, 14.053], [9.79, 4.62, 14.16], [3.171, 1.168, 12.351], [9.356, 8.652, 11.754], [2.379, 4.635, 21.302], [9.376, 4.629, 21.308], [0.627, 0.494, 21.01], [0.633, 7.218, 22.403], [7.716, 8.616, 18.661], [5.918, 9.745, 19.158], [7.63, 5.744, 21.023], [9.497, 0.514, 16.49], [7.63, 0.495, 21.017], [5.882, 6.075, 22.834], [0.612, 3.215, 20.819], [4.129, 1.966, 22.403], [0.569, 7.624, 14.131], [2.377, 0.826, 22.82], [5.515, 6.46, 15.666], [5.876, 3.263, 22.788], [1.036, 6.557, 18.384], [2.388, 8.518, 22.766], [4.146, 8.468, 20.815], [0.624, 1.967, 22.402], [8.318, 6.474, 12.753], [4.137, 7.221, 22.402], [4.31, 9.564, 17.105], [9.383, 8.516, 22.78], [2.536, 0.121, 15.081], [2.383, 6.079, 22.826], [2.371, 3.265, 22.769], [5.883, 9.88, 21.298], [0.498, 8.498, 18.675], [9.379, 0.82, 22.828], [4.132, 0.495, 21.008], [5.887, 8.517, 22.778], [7.612, 3.278, 18.709], [5.773, 0.405, 17.006], [5.882, 4.63, 21.311], [4.246, 4.124, 17.077], [4.113, 2.932, 18.684], [2.358, 4.419, 19.091], [5.501, 5.666, 17.417], [5.874, 0.82, 22.826], [7.338, 4.581, 17.201], [2.336, 1.891, 18.761], [7.626, 1.967, 22.41], [9.174, 2.073, 18.282], [9.378, 9.88, 21.301], [2.484, 3.438, 15.294], [9.386, 6.073, 22.832], [4.137, 3.216, 20.822], [5.225, 10.239, 12.721], [4.134, 5.742, 21.018], [9.252, 8.119, 13.721], [0.487, 9.708, 17.098], [5.773, 4.404, 19.231], [6.234, 0.472, 15.093], [9.37, 3.264, 22.786], [7.625, 3.213, 20.825], [2.381, 9.884, 21.295], [6.146, 7.329, 18.405], [0.629, 5.741, 21.017], [4.306, 8.416, 18.709], [8.265, 7.123, 15.302], [0.544, 3.056, 18.523], [9.404, 9.646, 19.259], [2.4, 9.325, 19.075], [7.736, 10.081, 17.2], [6.449, 6.744, 13.997], [3.689, 6.594, 18.13], [0.627, 8.466, 20.817], [7.635, 7.22, 22.41], [0.588, 3.248, 15.245], [7.636, 8.465, 20.82], [9.186, 7.208, 18.322], [1.299, 4.501, 10.258], [9.582, 1.071, 13.217], [2.384, 0.384, 17.069], [9.292, 2.024, 15.162], [3.681, 3.074, 16.068], [10.529, 4.422, 16.922], [2.382, 5.824, 18.404], [7.805, 0.291, 11.17], [9.492, 4.58, 19.201], [9.521, 9.97, 14.718], [6.107, 1.972, 18.361], [4.112, 1.732, 16.827], [8.792, 5.304, 15.952], [10.082, 5.916, 18.499], [0.867, 2.207, 13.503], [0.719, 1.854, 16.806], [1.671, 9.284, 13.982]]}, "run_times": ["melt and quench of 2 cells with the learned potential PET-MAD, 64 runs (162 atoms): 2,107 to 5,176 s each on 4 vCPUs (AMD EPYC, Intel Xeon).", "r²SCAN relaxation, 128 runs (162 atoms): 114 to 849 s each on 16 vCPUs (AMD EPYC, Intel Xeon).", "HSE06 single point, 4 runs (162 atoms): 663 to 802 s each on 16 vCPUs (Intel Xeon)."]}